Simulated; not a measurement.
{"material": "amorphous SiO₂/largely crystalline HfO₂ with an oxide layer of 50% Al and 50% Dy, at 3.6×10¹⁴ cations/cm²", "family": "thinner and thicker dipole layers between amorphous silica and largely crystalline hafnia", "design": {"dopant": "Al", "codopant": "Dy", "share": 50, "cations": 4}, "added_cations_1e14_per_cm2": {"Al": 1.81, "Dy": 1.81}, "method": "Learned potentials made this structure. NEP89 quenched the two films, and PET-MAD relaxed them, and then, with every mass set to 25 u, melted the middle of the stack at 5000 K, held it at 3200 K for 4.5 ps, cooled it to 1400 K in 9 ps and then to 100 K, and relaxed it. r²SCAN in our DFT code at 500 eV (PAW, Γ point, dipole correction) then relaxed it for up to 12 steps, towards 0.12 eV/Å. Atoms tagged 0 stayed where the potentials put them, and those tagged 2 moved as one body. The undoped stacks' and crystalline oxides' values were calculated beforehand in our DFT code, with the same PAW files. A threshold shift is the vacuum step of a blank, which is the same stack with a layer of HfO₂, less this stack's. The learned potential is poor for open 4f shells, so it melted Y in place of Dy, and only the DFT relaxation tells the two apart. There Dy is trivalent, with its 4f electrons held in the core, so their levels are left out of the gap. The blank's layer has as many cations as this one. What HSE06 adds to the blank is taken from a blank with eight. No cell was tested for whether bonds still join the silica to the hafnia.", "check_against_measurements": "At this dose the method failed its check. With La, Al and Y, mean shifts from the blank were 0.165 V off, where predicting no shift gives 0.166, though the three came out in the measured order. From the stack with no layer, which wasn't the check's zero, they were 0.05 V off. The measured values were interpolated or scaled from other doses, and the other elements and quantities are unchecked at this one. Measured with Al alone, in other stacks: +40 mV for each 10¹⁴/cm² (Suarez-Segovia et al., IEEE Electron Device Letters), and +0.12 V for 0.56 nm of its oxide (Zheng et al., IEEE Transactions on Electron Devices, 2022). Measured with Dy alone, in other stacks: about −0.25 V from a 1 nm cap, of which an unknown share reached the interface (Van Elshocht et al., Journal of Vacuum Science and Technology B 27, 209, 2009).", "limits": "There is no silicon channel, gate metal or fixed charge, and the layer was put at the interface by hand. The potentials have no explicit long-range electrostatics. PET-MAD's energies favour large dipoles more than r²SCAN's do, so it probably exaggerates differences between layers. The slab's free faces can set its gap. The melt's height is fixed by an assumed volume for each oxide, which the added thickness mostly repeats.", "note": "This is one small glass. Its step scatters from glass to glass by 0.6 to 1.2 V, depending on the layer, so only the mean of many is a prediction. A state's shares are as our DFT code divides it among the atoms, and another division would give other shares.", "caution": "Some of these results are doubtful; see the notes after them.", "zero_of_the_shifts": "The blank only adds HfO₂ to HfO₂, which should shift nothing, yet its vacuum step lies 0.21 ± 0.05 V from that of the stack with no layer, for an unknown cause. So the zero of these shifts is unsure by about that much, and those from the blank were mostly more negative than the measured ones. This layer's mean shift is negative from the blank and positive from the stack with no layer, so the calculation doesn't show which way it moves a threshold.", "threshold_shift_of_all_cells_V": {"mean": -0.112, "standard_error": 0.088, "cells": 124, "mean_from_the_stack_with_no_layer": 0.103}, "r2SCAN": {"vacuum_step_hafnia_less_silica_eV": -2.893, "slab_gap_eV": 3.286, "highest_filled_state_shares": {"O": 0.96, "Si": 0.03, "Hf": 0.01, "Al": 0.01, "Dy": 0.0}, "lowest_empty_state_shares": {"O": 0.4, "Si": 0.0, "Hf": 0.59, "Al": 0.01, "Dy": 0.0}, "threshold_shift_V": 1.774, "largest_force_left_eV_per_angstrom": 0.193, "dopants": {"Al": {"effective_coordination_number": 4.43, "oxygen_bond_angstrom": 1.821, "share_of_its_oxygens_on_Si": 0.33, "share_of_its_oxygens_on_Hf": 0.67}, "Dy": {"effective_coordination_number": 4.6, "oxygen_bond_angstrom": 2.197, "share_of_its_oxygens_on_Si": 0.3, "share_of_its_oxygens_on_Hf": 0.8}}, "Si_O_Si_bridges": 41, "oxygens_on_one_Si": 14, "O_O_bonds": 0}, "HSE06_on_that_structure": {"vacuum_step_hafnia_less_silica_eV": -3.087, "slab_gap_eV": 4.341}, "structure_from_the_learned_potentials": {"cell_angstrom": [10.5, 10.5, 28.0], "elements": "O O O O Si O O Si O O O Si O O Si O O Si O O O O O O O O O O Si O Si O Si O O Si O Si O O O O Si O Si O O Si O O Si Si Si O O Si O O O O O Si Si O Si Si O Si Si Si O O O O O O O O O O O Hf Hf O Hf Hf O O O O O O O O O O O O O Hf O Hf O Hf O O O Hf O O O O Hf O O O O O Hf O Hf O Hf Hf Hf Hf Hf Hf Hf Hf O O O Hf Hf O O Hf O O O Hf O Hf O Al Dy Dy Al O O O O O", "tags": "1011110101001111001100110100100110001000100101010101011100000001010010011121111122212121112221212222221212111222111122121121111121221222222211121111111111", "positions_angstrom": [[0.995, 2.005, 9.948], [8.316, 8.392, 5.568], [3.334, 5.55, 12.449], [7.756, 10.04, 12.352], [0.145, 1.114, 13.351], [4.32, 2.972, 14.406], [6.318, 6.711, 5.389], [1.788, 5.556, 13.117], [1.421, 1.264, 5.643], [6.485, 0.65, 10.321], [6.534, 1.057, 6.068], [5.37, 5.598, 6.081], [4.129, 9.86, 10.343], [4.214, 5.072, 9.712], [9.858, 6.563, 11.629], [10.336, 2.361, 12.291], [9.181, 1.003, 5.709], [1.27, 0.757, 8.94], [8.761, 6.234, 12.791], [9.046, 1.019, 10.477], [0.269, 9.429, 5.844], [5.67, 9.144, 5.876], [1.763, 10.227, 18.18], [3.367, 7.529, 9.163], [2.613, 5.385, 7.684], [5.869, 5.23, 12.221], [7.86, 4.992, 8.245], [8.038, 2.604, 7.426], [4.742, 6.396, 12.456], [3.978, 0.631, 5.844], [2.709, 4.539, 6.3], [9.244, 6.17, 10.18], [3.628, 8.361, 10.533], [3.137, 3.019, 6.597], [5.168, 0.045, 8.141], [8.206, 8.943, 8.468], [1.116, 9.898, 9.828], [0.126, 0.5, 6.227], [1.202, 4.577, 5.708], [2.591, 0.856, 8.013], [1.44, 1.51, 14.276], [9.595, 8.329, 7.89], [6.825, 8.054, 6.151], [4.764, 7.581, 11.401], [2.78, 1.459, 6.512], [4.339, 1.964, 10.023], [8.992, 4.563, 5.906], [5.921, 2.719, 14.756], [10.44, 6.802, 5.915], [0.695, 10.372, 12.424], [10.389, 5.257, 6.388], [0.938, 9.232, 11.325], [3.793, 6.082, 8.525], [2.327, 8.4, 11.501], [9.42, 3.615, 10.022], [7.848, 10.465, 10.845], [3.939, 5.173, 5.412], [8.042, 10.459, 7.903], [7.034, 8.044, 7.78], [0.086, 0.824, 7.839], [4.993, 6.322, 7.482], [9.786, 8.22, 6.274], [7.77, 4.099, 6.896], [8.097, 9.057, 10.042], [9.235, 4.966, 9.115], [5.008, 0.547, 9.677], [6.305, 4.276, 6.237], [5.329, 0.082, 6.518], [10.047, 2.277, 10.694], [7.97, 1.132, 6.791], [10.423, 5.112, 8.023], [10.278, 8.12, 11.514], [2.12, 5.035, 16.573], [9.832, 7.344, 18.938], [5.797, 7.167, 22.556], [3.603, 8.191, 16.02], [4.915, 5.348, 17.143], [4.603, 3.735, 19.033], [1.675, 6.812, 14.1], [7.106, 3.308, 18.489], [8.56, 1.916, 20.794], [1.84, 8.913, 22.183], [4.426, 0.164, 21.083], [1.743, 4.181, 13.934], [9.674, 3.666, 21.083], [5.706, 8.27, 15.519], [5.838, 5.41, 20.6], [9.562, 0.327, 19.019], [1.994, 3.774, 18.904], [1.013, 2.387, 16.901], [8.239, 7.162, 22.609], [2.988, 0.164, 22.607], [3.311, 5.414, 20.795], [9.593, 3.259, 18.927], [0.547, 7.166, 22.555], [0.237, 8.076, 16.508], [5.797, 3.663, 22.558], [0.59, 8.912, 20.598], [2.988, 3.663, 22.611], [1.839, 5.413, 22.183], [8.239, 0.163, 22.607], [7.092, 8.912, 22.184], [2.167, 7.119, 18.126], [1.84, 1.911, 22.183], [5.719, 8.973, 17.448], [0.588, 5.414, 20.597], [5.333, 6.954, 13.889], [0.058, 9.138, 18.34], [9.318, 0.776, 14.196], [3.311, 1.915, 20.794], [8.562, 8.913, 20.794], [8.559, 5.415, 20.793], [7.157, 5.78, 13.837], [7.334, 6.875, 18.322], [8.626, 9.085, 17.393], [6.566, 9.758, 14.805], [8.238, 3.665, 22.61], [5.838, 1.906, 20.601], [0.392, 4.069, 17.667], [0.587, 1.905, 20.599], [2.461, 2.861, 15.221], [4.205, 0.473, 18.949], [7.09, 1.912, 22.185], [7.182, 9.18, 18.693], [2.298, 1.692, 18.502], [8.896, 7.023, 16.994], [1.903, 7.072, 16.032], [3.258, 5.363, 18.338], [4.425, 3.665, 21.087], [5.465, 2.009, 18.085], [2.988, 7.163, 22.608], [5.839, 8.911, 20.6], [7.062, 0.698, 18.583], [9.676, 0.164, 21.082], [7.091, 5.413, 22.185], [3.311, 8.914, 20.793], [0.548, 3.666, 22.553], [4.426, 7.166, 21.084], [5.798, 0.165, 22.556], [0.547, 0.164, 22.555], [4.536, 6.929, 19.079], [6.255, 5.193, 18.548], [7.401, 7.007, 15.502], [9.676, 7.164, 21.081], [6.77, 4.141, 14.746], [8.368, 1.935, 18.906], [4.412, 3.677, 11.184], [3.622, 8.831, 18.218], [7.614, 0.371, 13.849], [9.733, 5.303, 16.627], [6.057, 2.071, 16.239], [6.605, 1.796, 13.647], [3.539, 2.145, 17.063], [0.699, 5.658, 11.927]]}, "structure_after_r2SCAN": {"cell_angstrom": [10.5, 10.5, 28.0], "elements": "O O O O Si O O Si O O O Si O O Si O O Si O O O O O O O O O O Si O Si O Si O O Si O Si O O O O Si O Si O O Si O O Si Si Si O O Si O O O O O Si Si O Si Si O Si Si Si O O O O O O O O O O O Hf Hf O Hf Hf O O O O O O O O O O O O O Hf O Hf O Hf O O O Hf O O O O Hf O O O O O Hf O Hf O Hf Hf Hf Hf Hf Hf Hf Hf O O O Hf Hf O O Hf O O O Hf O Hf O Al Dy Dy Al O O O O O", "tags": "1011110101001111001100110100100110001000100101010101011100000001010010011121111122212121112221212222221212111222111122121121111121221222222211121111111111", "positions_angstrom": [[1.004, 2.02, 9.925], [8.316, 8.392, 5.568], [3.453, 5.764, 12.42], [8.005, 10.093, 12.347], [0.242, 1.175, 13.319], [4.499, 3.151, 13.954], [6.318, 6.711, 5.389], [1.907, 5.834, 13.03], [1.421, 1.264, 5.643], [6.478, 0.533, 10.385], [6.534, 1.057, 6.068], [5.37, 5.598, 6.081], [4.021, 9.983, 10.282], [4.228, 5.127, 9.749], [9.944, 6.624, 11.56], [10.377, 2.382, 12.251], [9.181, 1.003, 5.709], [1.27, 0.757, 8.94], [8.902, 6.329, 12.776], [9.053, 1.056, 10.404], [0.269, 9.429, 5.844], [5.67, 9.144, 5.876], [1.939, 11.169, 17.859], [3.356, 7.553, 9.122], [2.613, 5.385, 7.684], [6.001, 5.455, 12.142], [7.86, 4.992, 8.245], [8.038, 2.604, 7.426], [4.857, 6.603, 12.352], [3.978, 0.631, 5.844], [2.709, 4.539, 6.3], [9.266, 6.19, 10.162], [3.64, 8.442, 10.445], [3.137, 3.019, 6.597], [5.168, 0.045, 8.141], [8.206, 8.943, 8.468], [1.125, 9.917, 9.835], [0.126, 0.5, 6.227], [1.202, 4.577, 5.708], [2.591, 0.856, 8.013], [1.585, 1.62, 14.175], [9.595, 8.329, 7.89], [6.825, 8.054, 6.151], [4.871, 7.747, 11.258], [2.78, 1.459, 6.512], [4.502, 2.062, 10.009], [8.992, 4.563, 5.906], [6.083, 2.932, 14.448], [10.44, 6.802, 5.915], [0.771, 10.39, 12.451], [10.389, 5.257, 6.388], [1.002, 9.266, 11.325], [3.793, 6.082, 8.525], [2.39, 8.434, 11.483], [9.413, 3.639, 10.042], [7.914, 10.46, 10.824], [3.939, 5.173, 5.412], [8.042, 10.459, 7.903], [7.034, 8.044, 7.78], [0.086, 0.824, 7.839], [4.993, 6.322, 7.482], [9.786, 8.22, 6.274], [7.77, 4.099, 6.896], [8.141, 9.043, 10.044], [9.235, 4.966, 9.115], [5.036, 0.588, 9.665], [6.305, 4.276, 6.237], [5.329, 0.082, 6.518], [10.062, 2.292, 10.656], [7.97, 1.132, 6.791], [10.423, 5.112, 8.023], [10.325, 8.182, 11.473], [2.342, 5.988, 16.378], [10.018, 8.303, 18.596], [6.003, 8.131, 22.196], [3.664, 8.906, 15.685], [5.179, 6.496, 16.76], [4.829, 4.733, 18.635], [1.733, 7.156, 13.913], [7.302, 4.183, 18.003], [8.766, 2.88, 20.434], [2.046, 9.877, 21.823], [4.632, 1.128, 20.723], [1.842, 4.506, 13.954], [9.879, 4.63, 20.723], [5.726, 8.519, 15.419], [6.044, 6.374, 20.24], [9.803, 1.338, 18.647], [2.186, 4.68, 18.583], [1.235, 3.163, 16.598], [8.445, 8.126, 22.249], [3.193, 1.127, 22.247], [3.517, 6.378, 20.435], [9.796, 4.224, 18.548], [0.752, 8.13, 22.195], [0.34, 9.064, 16.133], [6.003, 4.627, 22.198], [0.795, 9.876, 20.238], [3.194, 4.627, 22.251], [2.045, 6.377, 21.823], [8.444, 1.127, 22.247], [7.298, 9.876, 21.824], [2.26, 8.083, 17.828], [2.046, 2.875, 21.823], [5.8, 9.747, 17.144], [0.794, 6.378, 20.236], [5.422, 7.214, 13.774], [0.203, 10.091, 17.954], [9.46, 0.888, 14.248], [3.516, 2.879, 20.434], [8.768, 9.877, 20.434], [8.765, 6.378, 20.433], [7.256, 6.054, 13.758], [7.535, 7.797, 18.082], [8.75, 9.986, 17.096], [6.685, 9.926, 14.654], [8.444, 4.629, 22.25], [6.044, 2.869, 20.241], [0.672, 4.926, 17.258], [0.793, 2.869, 20.239], [2.647, 3.049, 14.923], [4.396, 1.379, 18.642], [7.296, 2.876, 21.825], [7.253, 10.026, 18.344], [2.483, 2.588, 18.26], [9.081, 7.942, 16.672], [1.921, 7.894, 15.725], [3.428, 6.348, 18.028], [4.631, 4.629, 20.727], [5.678, 2.841, 17.775], [3.194, 8.127, 22.248], [6.044, 9.875, 20.24], [7.27, 1.573, 18.349], [9.882, 1.128, 20.722], [7.296, 6.377, 21.825], [3.516, 9.878, 20.433], [0.753, 4.629, 22.192], [4.631, 8.129, 20.724], [6.004, 1.129, 22.196], [0.752, 1.128, 22.195], [4.666, 7.906, 18.74], [6.477, 6.094, 18.174], [7.538, 7.331, 15.386], [9.882, 8.128, 20.721], [6.888, 4.365, 14.572], [8.612, 2.833, 18.529], [4.626, 3.757, 11.203], [3.716, 9.754, 17.841], [7.779, 0.512, 13.772], [10.16, 6.351, 16.315], [6.138, 2.351, 15.961], [6.844, 1.978, 13.426], [3.739, 2.99, 16.786], [0.816, 5.763, 11.843]]}, "notes_on_the_results": {"known_limit": "Where our DFT code holds a lanthanide's 4f shell in the core, it uses pslibrary's PAW files with an added f projector. That projector was set by agreement with VASP, so a repeat in VASP isn't wholly independent. "}, "run_times": ["melt and quench of 2 cells with the learned potential PET-MAD, 64 runs (154 atoms): 1,965 to 4,939 s each on 4 vCPUs (AMD EPYC, Intel Xeon).", "r²SCAN relaxation in our DFT code, 126 runs (154 atoms): 100 to 594 s each on 16 vCPUs (AMD EPYC, Intel Xeon).", "HSE06 single point in our DFT code, 4 runs (154 atoms): 413 to 609 s each on 16 vCPUs (AMD EPYC)."]}